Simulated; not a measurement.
{"formula": "Mg3In2Bi", "space_group": "P4/mmm", "property": "Bader charges", "method": {"name": "r²SCAN, with Bader's analysis of the density", "program": "our DFT code", "known_error": "In our tests on over 100 crystals, our DFT code's and VASP's mean charges of an element differed by 0.01 e in the median, and by about 0.3 e at most, in perchlorates, where our DFT code's match a calculation with all the electrons."}, "notes": ["A Bader charge is not an oxidation state: in a salt it's usually smaller, and in an alloy it also counts how the atoms share the space.", "Our own script averages the atoms' charges, and gives any maximum of the density on a bond between two like atoms of a non-metal or metalloid to those atoms.", "Electrons between the atoms, as in an electride, count as an atom's unless the density has a maximum there.", "The values leave out spin–orbit coupling."], "values": {"mean_charges_e": {"Mg": 1.4, "In": -1.51, "Bi": -1.19}, "mean_basin_volumes_Å3": {"Mg": 8.8, "In": 39.0, "Bi": 40.6}}, "structure": {"cell": {"a": 3.336, "c": 13.017}, "sites": [["Mg", "1a", 0, 0, 0], ["Mg", "2g", 0, 0, 0.3199], ["In", "2h", 0.5, 0.5, 0.1611], ["Bi", "1d", 0.5, 0.5, 0.5]], "relaxed_in": "r²SCAN", "starting_structure": "a calculated one from the Alexandria database"}, "ground_state": {"method": "r²SCAN", "program": "our DFT code", "energy_above_hull_meV_per_atom": 110, "magnetic_order": "none"}, "run_times": {"this_property": ["Our DFT code, r²SCAN single point with Bader charges (6 atoms, 676 k-points): 19 s on 4 vCPUs (AMD EPYC)."]}}